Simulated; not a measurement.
{"formula": "CaSc3Pt4", "space_group": "P4/mmm", "property": "Bader charges", "method": {"name": "r²SCAN, with Bader's analysis of the density", "program": "our DFT code", "known_error": "In our tests on over 100 crystals, our DFT code's and VASP's mean charges of an element differed by 0.01 e in the median, and by about 0.3 e at most, in perchlorates, where our DFT code's match a calculation with all the electrons."}, "notes": ["A Bader charge is not an oxidation state: in a salt it's usually smaller, and in an alloy it also counts how the atoms share the space.", "Our own script averages the atoms' charges, and gives any maximum of the density on a bond between two like atoms of a non-metal or metalloid to those atoms.", "Electrons between the atoms, as in an electride, count as an atom's unless the density has a maximum there.", "The values leave out spin–orbit coupling."], "caution": "The crystal's structure or ground state is in some doubt; see the notes after the results.", "structure": {"cell": {"a": 4.687, "c": 6.686}, "sites": [["Ca", "1a", 0, 0, 0], ["Sc", "1b", 0, 0, 0.5], ["Sc", "1c", 0.5, 0.5, 0], ["Sc", "1d", 0.5, 0.5, 0.5], ["Pt", "4i", 0, 0.5, 0.2671]], "relaxed_in": "r²SCAN", "starting_structure": "a calculated one from the Alexandria database"}, "values": {"mean_charges_e": {"Ca": 1.34, "Sc": 1.68, "Pt": -1.59}, "mean_basin_volumes_Å3": {"Ca": 11.6, "Sc": 10.3, "Pt": 26.1}}, "ground_state": {"method": "r²SCAN", "program": "our DFT code", "energy_above_hull_meV_per_atom": 47, "magnetic_order": "none"}, "notes_on_the_results": {"notes": ["The remaining notes are on the crystal's structure and ground state.", "Another structure of this formula, one built by analogy with a form of LiSc₃Pt₄, in space group P4/mmm too but with its atoms arranged differently, lies 47 meV per atom below the crystal."]}, "run_times": {"this_property": ["Our DFT code, r²SCAN single point with Bader charges (8 atoms, 640 k-points): 27 s on 4 vCPUs (Intel Xeon)."]}}